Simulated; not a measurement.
{"material": "amorphous Sb₂₇Ga₁₇Ge₆Te₅₀", "nominal_atomic_percent": {"Ga": 17.0, "Ge": 6.0, "Sb": 27.0, "Te": 50.0}, "how_its_cells_were_made": "A learned potential (a NEP) cooled 6 melts of about 100 atoms (starting temperature 1200 K) at 0.7 K/ps, under 0.3 GPa, and another, PET-MAD, annealed them. VASP, in r²SCAN+rVV10 without spin, then relaxed each glass's atoms and volume at 0 K. The melts were cooled under a load, which was chosen to bring six trial glasses near their measured densities. So fast a quench leaves more disorder than a real glass has, and the composition may really crystallise or unmix.", "cell": "Number 5 of 6. One cell's values scatter about the glass's.", "atoms_in_the_cell": {"Ga": 17, "Ge": 6, "Sb": 27, "Te": 50}, "structure": {"method": "A learned potential's quench, last relaxed in r²SCAN+rVV10 by our DFT code.", "cubic_cell_side_angstrom": 14.906, "positions_angstrom": {"Ga": [[4.76, 14.26, 9.77], [11.22, 7.66, 8.0], [2.77, 3.13, 5.41], [6.33, 10.41, 0.41], [2.01, 7.1, 3.79], [2.08, 0.32, 13.57], [6.94, 3.76, 5.42], [9.13, 14.37, 9.28], [10.18, 6.32, 4.26], [5.04, 11.65, 3.99], [13.99, 9.63, 5.89], [0.16, 12.22, 0.23], [14.19, 9.07, 13.44], [9.23, 7.49, 0.67], [11.8, 12.21, 8.32], [12.13, 9.85, 1.84], [5.28, 14.77, 5.51]], "Ge": [[5.34, 13.8, 1.51], [4.19, 8.25, 12.36], [14.38, 5.0, 5.04], [13.22, 14.83, 1.23], [10.21, 7.9, 13.33], [2.9, 10.59, 6.49]], "Sb": [[9.03, 10.7, 6.44], [10.48, 3.43, 13.03], [6.64, 9.23, 9.45], [10.57, 3.28, 6.93], [1.19, 4.49, 13.16], [8.86, 1.02, 1.06], [4.87, 7.16, 8.26], [2.99, 12.48, 8.96], [10.31, 11.45, 0.7], [13.39, 13.19, 4.57], [6.4, 11.31, 7.52], [1.89, 4.74, 10.35], [7.91, 4.65, 12.59], [14.88, 1.78, 12.83], [7.62, 5.32, 0.87], [14.6, 3.14, 7.38], [6.64, 0.72, 12.6], [1.04, 14.16, 7.61], [12.66, 1.08, 10.13], [0.5, 7.25, 10.46], [12.58, 1.1, 7.19], [1.72, 10.85, 11.13], [1.34, 3.74, 1.63], [6.79, 2.88, 10.6], [8.8, 7.0, 11.19], [1.64, 7.77, 13.07], [4.08, 4.76, 1.77]], "Te": [[6.15, 8.08, 14.07], [3.16, 13.23, 5.02], [13.73, 10.79, 11.57], [2.72, 0.88, 1.12], [11.45, 7.24, 2.11], [11.28, 13.44, 10.58], [6.92, 12.81, 14.45], [4.92, 10.53, 11.27], [10.33, 10.05, 8.92], [7.14, 13.11, 10.42], [13.97, 3.96, 9.95], [4.09, 11.15, 1.65], [10.02, 3.74, 0.99], [0.17, 14.54, 10.26], [1.28, 9.65, 4.43], [2.57, 5.69, 5.96], [6.79, 4.87, 7.76], [13.43, 2.33, 0.33], [10.07, 10.46, 12.99], [8.34, 9.68, 2.0], [0.61, 2.42, 4.07], [3.88, 1.11, 11.7], [13.59, 7.32, 6.97], [14.68, 9.76, 1.07], [11.56, 14.81, 3.24], [7.57, 5.8, 3.71], [7.06, 13.34, 4.09], [11.75, 4.18, 4.43], [12.7, 6.93, 13.31], [3.84, 7.55, 2.03], [0.53, 13.85, 2.38], [2.36, 1.97, 7.8], [14.85, 6.17, 2.49], [2.25, 12.57, 13.59], [12.88, 13.19, 14.13], [12.02, 10.69, 4.39], [10.01, 13.54, 6.84], [4.98, 2.27, 4.22], [3.92, 4.24, 13.91], [9.35, 2.07, 9.73], [2.24, 8.79, 8.82], [14.23, 11.44, 7.82], [5.29, 9.49, 5.48], [10.95, 5.86, 9.87], [8.71, 1.82, 5.38], [4.72, 6.08, 10.89], [6.29, 1.85, 0.36], [9.77, 0.7, 13.28], [9.22, 7.53, 6.35], [5.56, 0.96, 7.86]]}}, "density": {"method": "The volume that VASP's r²SCAN+rVV10 gave after the learned potential's quench.", "known_error": "It was about 4% under the measured density in 32 chalcogenide glasses and films.", "g_per_cm3": 5.66}, "thermal_conductivity": {"method": "Calculated by the harmonic theory of Allen and Feldman, in r²SCAN+rVV10 without spin, by our plane-wave PAW DFT code. That relaxed the cell's atoms again at its volume, to 0.003 eV/Å, and found its force constants by perturbation theory, at 420 eV and Γ. They were interpolated to 4×4×4 wavevectors, with the long-ranged forces of the Born charges. A mode's diffusivity sums its couplings to the others by the heat flux, and we gave that sum's delta function a Gaussian's standard deviation of 0.3 meV, which is four spacings of the lower half of the modes. The modes have Bose–Einstein statistics, and the structure is frozen at every temperature. Anharmonicity, the long free paths of sound waves, any electrons' heat and a film's interfaces are left out.", "known_error": "It usually reads low, and it failed its check on changes. For about 35 chalcogenide glasses and films at room temperature, it gave a median of about 0.75 of the measured value, and 0.6 to 1.15 for eight in ten. Most bulk selenides read about 0.7, as did Ge₂Sb₂Te₅, the best-measured film, while one laboratory's films and two Te-rich glasses mostly read high. It followed the changes among bulk Ge–Ga–Se glasses, but among like tellurides it did worse than assuming none. Other temperatures are unchecked, and many such glasses soften or crystallise below 600 K.", "at_300_k_w_per_m_k": 0.151, "along_x_y_and_z_at_300_k_w_per_m_k": [0.147, 0.158, 0.147], "by_temperature_w_per_m_k": {"100 K": 0.14, "150 K": 0.146, "200 K": 0.149, "250 K": 0.15, "300 K": 0.151, "400 K": 0.151, "500 K": 0.151, "600 K": 0.152}}, "dielectric_response": {"method": "Perturbation theory in r²SCAN+rVV10 by our DFT code, on one shifted k-point, with the ions' part from the harmonic modes at Γ. One soft mode can dominate that part in a cell.", "known_error": "These weren't checked against measurements, and defect levels in a quenched cell's gap can inflate them. In 99 chalcogenide cells the electronic constant was a median 6% above that of a method in VASP, and the static one 9%. In this cell, the program warned that the k-points may be too few for this response.", "electronic_dielectric_constant": 16.5, "static_dielectric_constant": 32.2, "mean_born_charges_e": {"Ga": 2.53, "Ge": 2.52, "Sb": 1.48, "Te": -1.96}}, "run_times": ["r²SCAN+rVV10 relaxation, perturbation theory with a field and Allen–Feldman sums in our DFT code (100 atoms): 3,849 s on 16 vCPUs (AMD EPYC)."]}